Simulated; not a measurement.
{"formula": "SrHgF4", "space_group": "P4/mmm", "property": "relaxed structure and formation energy", "method": {"name": "r²SCAN", "program": "our DFT code", "known_error": "On oxides and halides in our tests, it missed measured formation enthalpies by 0.07 eV per atom and volumes by 1% on average. Its competing phases and elements may have used any of our builds. Put on one zero, their energies agreed within 0.13 meV per atom in nine of ten, but about one magnetic run in fifty ended in another state."}, "notes": ["A learned potential took the relaxation's first steps, and DFT finished it. No distortion of lower symmetry was looked for, except any that an order of spins or orbitals brings, so the crystal may be unstable against one.", "The values with spin–orbit coupling rest on a further run, with no atom moved. All the others leave it out. In our tests on six compounds, our DFT code and VASP differed by 0.01 eV per atom on average in the coupling's effect on the formation energy.", "The hull is built from a list of measured and predicted phases of these elements, in the same method. Most of those were relaxed by a learned potential and then loosely by DFT, which in a few left the potential's cell as it was.", "The formation energy is relative to fcc Sr (ferromagnetic in r²SCAN, unlike the real metal; the moments lower that metal by about 8 meV per Sr atom), solid Hg and F₂ molecules.", "The gap of a halide in r²SCAN is typically 25 to 35% too narrow, by our tests.", "With spin–orbit coupling a gap in r²SCAN is usually too narrow, so it needn't be nearer the real one than the gap without."], "structure": {"cell": {"a": 4.013, "c": 5.659}, "sites": [["Sr", "1a", 0, 0, 0], ["Hg", "1d", 0.5, 0.5, 0.5], ["F", "4i", 0, 0.5, 0.2576]], "relaxed_in": "r²SCAN", "before_relaxation": {"source": "a calculated one from the Alexandria database", "space_group": "P4/mmm", "cell": {"a": 4.077, "c": 5.738}, "sites": [["Sr", "1a", 0, 0, 0], ["Hg", "1d", 0.5, 0.5, 0.5], ["F", "4i", 0, 0.5, 0.2555]]}}, "values": {"formation_energy_eV_per_atom": -2.917, "energy_above_hull_meV_per_atom": 11, "cohesive_energy_eV_per_atom": 3.88, "band_gap_eV": 2.95, "gap_is_direct": false, "least_direct_gap_eV": 3.0, "density_g_per_cm3": 6.64, "volume_Å3_per_atom": 15.19, "magnetic_order": "none", "formation_energy_with_spin_orbit_eV_per_atom": -2.905, "band_gap_with_spin_orbit_eV": 2.77, "least_direct_gap_with_spin_orbit_eV": 2.77, "dimensions_of_bonding": 3, "is_polar": false, "nearest_neighbours_Å": {"Hg–F": 2.43, "Sr–F": 2.48}, "neighbours": {"Sr": "8 F at 2.48 Å [SrF₈ cube]", "Hg": "8 F at 2.43 Å [HgF₈ cube]", "F": "2 Hg at 2.43 Å and 2 Sr at 2.48 Å"}, "lowest_mixture_of_other_formulas": [{"formula": "HgF2", "space_group": "Fm-3m", "share_of_atoms": 0.5, "formation_energy_eV_per_atom": -1.614, "structure_is_from": "the Materials Project"}, {"formula": "SrF2", "space_group": "Fm-3m", "share_of_atoms": 0.5, "formation_energy_eV_per_atom": -4.24, "structure_is_from": "the Materials Project"}], "energy_above_that_mixture_meV_per_atom": 11}, "notes_on_the_results": {"notes": ["Through its 8 F, Sr shares edges with 4 Sr and 8 Hg. Through its 8 F, Hg shares edges with 8 Sr and 4 Hg.", "Another structure of this formula, one built by analogy in space group I4_1/amd, lies 2 meV per atom below the crystal, which counts as a tie, and has nearly the same volume.", "No moments survive from a start with parallel spins.", "The band gap is indirect, from A to Γ. The least direct gap lies at Γ."]}, "run_times": {"relaxation_and_ground_state": ["The learned potential PET-MAD, first guess at the structure, which DFT may not use (6 atoms): 16 s on 4 vCPUs (AMD EPYC).", "Our DFT code, r²SCAN single point, 2 runs (6 atoms): 3 s (64 k-points) and 4 s (96 k-points, spin-polarised) on 4 vCPUs (AMD EPYC).", "Our DFT code, r²SCAN relaxation, 2 runs (6 atoms): 4 s (392 k-points, 2 steps) and 8 s (96 k-points, 7 steps) on 4 vCPUs (AMD EPYC).", "Our DFT code, r²SCAN single point with band energies, 2 runs (6 atoms, 96 k-points): 4 s (bands at 19 k-points) and 6 s (bands at 77 k-points) on 4 vCPUs (AMD EPYC).", "Our DFT code, r²SCAN+SOC single point with band energies (6 atoms, 64 k-points, bands at 10 k-points): 4 s on 4 vCPUs (AMD EPYC).", "Our DFT code, r²SCAN+SOC single point with band energies (6 atoms, 64 k-points, with a search for the band edges over many further k-points): 3 s on 16 vCPUs (AMD EPYC).", "Together these used 4.1 vCPU-minutes."]}}